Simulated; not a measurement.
{"formula": "Fe2Ir3Zn", "space_group": "P4/mmm", "property": "Bader charges", "method": {"name": "r²SCAN, with Bader's analysis of the density", "program": "our DFT code", "known_error": "In our tests on over 100 crystals, our DFT code's and VASP's mean charges of an element differed by 0.01 e in the median, and by about 0.3 e at most, in perchlorates, where our DFT code's match a calculation with all the electrons."}, "notes": ["A Bader charge is not an oxidation state: in a salt it's usually smaller, and in an alloy it also counts how the atoms share the space.", "Our own script averages the atoms' charges, and gives any maximum of the density on a bond between two like atoms of a non-metal or metalloid to those atoms.", "Electrons between the atoms, as in an electride, count as an atom's unless the density has a maximum there.", "The values leave out spin–orbit coupling.", "The remaining notes are on the crystal's structure and ground state.", "r²SCAN puts the magnetic metals Cr, Fe and Co too low in energy beside many of their compounds, so one that has been made can seem unstable, most of all where that element is among its competing phases.", "The magnetic orders were compared without spin–orbit coupling, which is strong on Ir, and can change which is lowest.", "r²SCAN can give a metal moments that are too large, or that the real one lacks, and can choose the wrong order."], "caution": "The crystal's structure or ground state is in some doubt; see the notes after the results.", "values": {"mean_charges_e": {"Fe": 0.87, "Ir": -0.77, "Zn": 0.57}, "mean_basin_volumes_Å3": {"Fe": 9.2, "Ir": 17.8, "Zn": 9.8}}, "structure": {"cell": {"a": 3.015, "c": 8.966}, "sites": [["Fe", "2g", 0, 0, 0.17], ["Ir", "1c", 0.5, 0.5, 0], ["Ir", "2h", 0.5, 0.5, 0.3292], ["Zn", "1b", 0, 0, 0.5]], "relaxed_in": "r²SCAN", "starting_structure": "a calculated one from the Alexandria database"}, "ground_state": {"method": "r²SCAN", "program": "our DFT code", "energy_above_hull_meV_per_atom": 20, "magnetic_order": "ferromagnetic"}, "notes_on_the_results": {"notes": ["The remaining notes are on the crystal's structure and ground state.", "The crystal's relaxation moved far from the starting structure."]}, "run_times": {"this_property": ["Our DFT code, r²SCAN single point with Bader charges (6 atoms, 1,024 k-points, spin-polarised): 52 s on 4 vCPUs (AMD EPYC)."]}}